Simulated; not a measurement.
{"formula": "Ca2Mg(AsO4)2·2H2O", "space_group": "P2_1/c", "property": "orbital make-up of the electronic states", "method": {"name": "r²SCAN, with Löwdin's projections of the states", "program": "our DFT code", "known_error": "In our tests on 61 crystals, our DFT code and VASP agreed within 0.05 eV on a centre and 1 point on a share nine times in ten, but another choice of orbitals often changes a share by 10 to 60% of itself, and typically moves a centre by 0.1 eV, or by 0.3 for an early metal's d and 0.7 for a metal's p."}, "notes": ["Our DFT code projects the states on free atoms' orbitals, made orthogonal by Löwdin's method, and our own script averages over energy, so counts and shares are approximate.", "A shell's centre is the mean energy of the middle 80% of its filled states, over all its element's atoms, and its marks are the means around their 10% and 90% points. Its count includes its share of the bonds, so a formally empty shell has one too.", "What a shell has below the lowest energy that is counted, as in the 2s bands of N, O and F, is left out, so its count can be short.", "Energies are from the valence-band top, and states are counted down to −12 eV, or −17 for As 4s. A shell may have gaps between its marks, so its centre is a mean and needn't be a level. Weight in a distant band can pull a mark far out, and the centre too.", "The shares of the highest filled and the lowest empty state are means over any states that are degenerate with them. Those within 0.3 eV can differ, since a flatter band nearby can outweigh that state.", "The empty d shell of Ca is projected on for the shares, and not for the counts.", "The d shell of Ca is wide enough to take in part of the neighbours' states, so its weight in the filled states can be too high.", "The remaining notes are on the crystal's structure and ground state.", "The gap in r²SCAN is typically 20 to 30% too narrow, by our tests."], "caution": "Some of these results are doubtful; see the notes after them.", "structure": {"cell": {"a": 5.795, "b": 12.909, "c": 5.625, "beta": 107.7}, "sites": [["Ca", "4e", 0.4364, 0.1211, 0.7641], ["Mg", "2a", 0, 0, 0], ["H", "4e", 0.1008, 0.2071, 0.9989], ["H", "4e", 0.3007, 0.1497, 0.2005], ["As", "4e", 0.2173, 0.6209, 0.0691], ["O", "4e", 0.0559, 0.1757, 0.503], ["O", "4e", 0.1845, 0.1376, 0.0339], ["O", "4e", 0.2367, 0.5365, 0.8435], ["O", "4e", 0.2784, 0.5539, 0.3424], ["O", "4e", 0.4446, 0.7053, 0.0788]], "relaxed_in": "r²SCAN", "starting_structure": "a calculated one from the Materials Project"}, "values": {"filled_shells": {"H 1s": {"electrons_per_atom": 0.4, "centre_eV": -6.51, "lower_mark_eV": -7.8, "upper_mark_eV": -4.1}, "As 4s": {"electrons_per_atom": 0.5, "centre_eV": -7.71, "lower_mark_eV": -8.0, "upper_mark_eV": -6.6}, "As 4p": {"electrons_per_atom": 1.2, "centre_eV": -3.97, "lower_mark_eV": -4.9, "upper_mark_eV": -2.8}, "O 2p": {"electrons_per_atom": 5.1, "centre_eV": -2.1, "lower_mark_eV": -5.8, "upper_mark_eV": -0.3}}, "shares_within_0.3_eV_of_the_valence_band_top_percent": {"O 2p": 97, "Ca 3d": 1, "the rest": 1}, "shares_within_0.3_eV_of_the_conduction_band_bottom_percent": {"As 4s": 18, "O 2p": 17, "H 1s": 4, "Ca 3d": 1, "the rest": 60}, "shares_of_the_highest_filled_state_percent": {"O 2p": 98, "Ca 3d": 1, "the rest": 1}, "shares_of_the_lowest_empty_state_percent": {"As 4s": 17, "O 2p": 14, "H 1s": 4, "Ca 3d": 1, "the rest": 64}}, "ground_state": {"method": "r²SCAN", "program": "our DFT code", "energy_above_hull_meV_per_atom": 0, "magnetic_order": "none"}, "notes_on_the_results": {"notes": ["The rest of the states lies in shells that aren't named, such as most elements' outer s, or in no orbital, as between the atoms. At the conduction-band bottom it is so large that the named shells are a poor description. Most metals' empty p shells aren't projected on, so their neighbours' counts and shares take in part of that weight."]}, "run_times": {"this_property": ["Our DFT code, r²SCAN single point with density of states, 2 runs (38 atoms, 75 k-points, 550-point k-mesh for the density of states): 1.9 to 2.4 min each on 16 vCPUs (Intel Xeon).", "Of these, the runs added for the analysis of the shells (methods run: r²SCAN) used 38 vCPU-minutes.", "Of these, the runs added for the analysis of the band edges (methods run: r²SCAN) used 31 vCPU-minutes.", "A calculation may also rest on runs that weren't added for it."]}}